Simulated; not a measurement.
{"formula": "Ba2Sn(OH)8", "space_group": "P2_1/c", "property": "refractive index and optical absorption", "method": {"name": "r²SCAN by independent particles, moved to HSE06's gap, without excitons, local fields, phonons or spin–orbit coupling", "program": "dft", "known_error": "In our tests on 54 crystals with direct gaps over 1.2 eV, it missed the refractive index measured below the gap by 3% on average, while Abbe numbers were about a quarter too high, and absorption near the edge was often only half the measured."}, "notes": ["The remaining notes are on the crystal's structure and ground state.", "The gap in r²SCAN is typically 20 to 30% too narrow, by our tests."], "structure": {"cell": {"a": 6.2, "b": 11.427, "c": 6.462, "beta": 113.88}, "sites": [["Ba", "4e", 0.2751, 0.131, 0.6078], ["Sn", "2a", 0, 0, 0], ["O", "4e", 0.0056, 0.1666, 0.8725], ["O", "4e", 0.1158, 0.5593, 0.2618], ["O", "4e", 0.3448, 0.0313, 0.2314], ["O", "4e", 0.4218, 0.7285, 0.4592], ["H", "4e", 0.1492, 0.6947, 0.7321], ["H", "4e", 0.2309, 0.6238, 0.3343], ["H", "4e", 0.3448, 0.7425, 0.0522], ["H", "4e", 0.4171, 0.0856, 0.1634]], "relaxed_in": "r²SCAN", "starting_structure": "a guess, made by putting other elements into another crystal's structure, and relaxing or resizing it with learned potentials"}, "values": {"refractive_index_at_long_wavelengths": 1.65, "electronic_permittivity": 2.73, "refractive_index_at_589_nm": 1.67, "refractive_index_at_589_nm_by_polarisation": {"along b": 1.66, "at 28° from c": 1.67, "at 52° from a": 1.68}, "birefringence_at_long_wavelengths": 0.014, "birefringence_at_589_nm": 0.014, "abbe_number": 58, "onset_of_direct_absorption_at_1_per_μm_eV": 5.79, "onset_above_band_gap_eV": 0.15, "onset_of_direct_absorption_at_10_per_μm_eV": 6.87, "direct_absorption_at_589_nm_per_μm": 0, "efficiency_of_an_ideal_solar_cell_0.5_μm_thick_by_direct_absorption_percent": 0.0}, "ground_state": {"method": "r²SCAN", "program": "dft", "energy_above_hull_meV_per_atom": 0, "magnetic_order": "none"}, "notes_on_the_results": {"notes": ["Every transition is moved up by 1.13 eV, which makes the least direct gap 5.64 eV, as in HSE06. That is also its band gap.", "The transition across r²SCAN's least direct gap, at Γ, is forbidden or nearly so: its Kane energy 2|p|²/m is under 0.01 eV. The first transition at that point whose mean Kane energy is 1 eV or more lies 0.73 eV higher.", "Some polarisation reaches 1 per μm at 5.71 eV, and at 6.12 eV all of them do, a spread of 0.41 eV. The first polarisation lies perpendicular to the bc plane and the last at 16° from c, 76° apart.", "Up to 13 eV, the mean ε₂, smoothed by 0.1 eV, has a peak of 2.8 at 10.9 eV.", "The onsets share the error of HSE06's gap. In our tests on crystals other than halides to which it gave 4 to 6 eV, HSE06 missed 14 measured band gaps by 0.4 eV on average, nearly always too narrow, and 28 edges of absorption by as much, either way."]}, "run_times": {"this_property": ["HSE06 single point with band energies (38 atoms, 18 k-points, bands at 6 k-points): 44 s on 16 vCPUs (Intel Xeon).", "r²SCAN single point with independent-particle optics (38 atoms, 48 k-points, 208 bands, k·p interpolation between the k-points): 38 s on 16 vCPUs (Intel Xeon).", "r²SCAN single point with independent-particle optics (38 atoms, 48 k-points, 1 k-point for the optics, 85 empty bands): 24 s on 16 vCPUs (Intel Xeon).", "Together these used 28 vCPU-minutes."]}}